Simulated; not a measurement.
{"material": "amorphous C₅₆Si₄₄ at 2.352 g/cm³", "family": "covalent amorphous films", "design": {"base": "Si", "second": "C", "second_percent": 56, "third": null, "third_percent": 0, "fourth": null, "fourth_percent": 0, "packing": 89}, "nominal_atomic_percent": {"C": 56.0, "Si": 44.0}, "method": "One cell of this glass, which learned potentials quenched from the melt and DFT then relaxed. One cell's values scatter about the glass's. Springs hindered gas molecules from forming while it was hot, and where there is Si they also hinder any O from bonding to C or H. The density is an input. So fast a quench leaves far more dangling bonds than a real film has, and the composition may really crystallise or unmix. VASP then calculated the cells in r²SCAN+rVV10 at one k-point, without spin. A cell counts as relaxed if no force is over 0.15 eV/Å. A learned potential proposes how the ions follow a strain or a field, and directions in which it slides are pinned. That can leave one cell's modulus a fifth too high. The moduli are Voigt's averages, an upper bound. Neighbours are counted within 0.4 Å of the sum of their covalent radii but not across four-membered rings, and their means are over the atoms other than hydrogen. The mean bond length averages each kind of bond's median, and leaves out bonds to hydrogen. The formation energy is from the elements' crystals and molecules, whose runs had their own cutoff and k-meshes, with no correction. The electrons' responses are plain r²SCAN's. The spectrum is of independent electrons on a finer mesh, with the empty bands raised by HSE06's shift. The index is at 633 nm, from ε∞ in a finite field, with that spectrum's dispersion. A defect's absorption can pull a cell's index below √ε∞.", "check_against_measurements": {"summary": "Against measurements on deposited films, at their measured densities, this method's mean error, and its root-mean-square error in a change, were: Young's modulus 15% high and 31% (9 cases, and 4 with no value); index 31% high and 76% (10 cases, and 7 with no value); dielectric constant κ 4% low and 23% (13 cases, and 1 with no value). Over amorphous materials of all sorts, they were 1% high and 2% for 50 bond lengths, and 1% high and 13% for 53 coordination numbers. The index did no better than predicting no change. No formation energy or thermal conductivity was compared.", "properties": {"Young's modulus": {"bar": "missed, with an error in a change of 31%, against a bar of 22% and 143% for predicting no change", "least_change_taken_as_resolved": "37%"}, "dielectric constant κ": {"bar": "missed, with an error in a change of 23%, against a bar of 15% and 40% for predicting no change", "least_change_taken_as_resolved": "27%"}, "mean bond length": {"bar": "missed, with an error in a change of 2.7% among films, against a bar of 2% and 22% for predicting no change", "least_change_taken_as_resolved": "4%"}, "mean coordination number": {"bar": "missed, with an error in a change of 13% (15% among films), against a bar of 10% and 69% for predicting no change", "least_change_taken_as_resolved": "17%"}}, "failed": {"refractive index": "an error in a change of 76%, against a bar of 3.5% and 18% for predicting no change"}}, "atoms_in_the_cell": {"C": 56, "Si": 44}, "density_g_per_cm3": 2.352, "youngs_modulus_gpa": 194.94, "mean_coordination": 3.74, "mean_bond_length_angstrom": 1.893, "formation_energy_ev_per_atom": 0.412, "pressure_gpa": -6.975, "bulk_modulus_gpa": 105.48, "shear_modulus_gpa": 81.772, "hse06_gap_between_levels_at_gamma_ev": 0.271, "failures": ["It gave no response to a field. Its gap in r²SCAN is under 0.25 eV, which is too narrow for a finite field."], "structure_from_the_learned_potential": {"cubic_cell_side_angstrom": 11.045, "positions_angstrom": {"C": [[8.161, 9.708, 1.367], [1.789, 9.823, 6.942], [5.213, 2.032, 9.133], [3.585, 1.465, 6.264], [0.063, 8.297, 1.552], [10.709, 6.012, 7.398], [2.306, 4.539, 8.534], [7.819, 4.812, 3.753], [0.367, 5.645, 10.652], [5.826, 7.269, 3.023], [6.536, 5.198, 7.645], [8.993, 0.998, 0.102], [8.91, 5.029, 9.451], [7.015, 10.034, 2.046], [6.885, 2.043, 5.543], [4.615, 1.164, 1.691], [10.776, 7.199, 6.491], [5.261, 7.192, 1.611], [8.55, 10.538, 0.092], [7.513, 0.657, 10.864], [2.437, 9.346, 10.009], [10.695, 10.881, 8.975], [0.223, 2.866, 10.369], [7.578, 1.903, 2.535], [8.889, 7.907, 3.923], [10.29, 8.027, 9.803], [2.031, 0.031, 4.056], [5.773, 4.772, 10.457], [0.286, 0.972, 5.929], [9.141, 3.87, 1.447], [3.148, 10.582, 10.158], [1.555, 3.997, 5.673], [3.019, 3.293, 0.09], [2.6, 3.023, 3.311], [8.648, 10.639, 6.262], [1.652, 0.664, 1.224], [5.072, 10.458, 4.39], [2.591, 6.775, 2.478], [9.879, 3.095, 7.211], [9.95, 2.765, 4.105], [2.367, 8.161, 10.762], [0.85, 8.515, 4.331], [8.873, 11.03, 4.738], [2.497, 6.835, 6.628], [7.532, 4.832, 6.785], [9.574, 1.986, 7.937], [4.904, 4.371, 5.284], [0.872, 10.0, 3.736], [3.019, 5.847, 3.344], [0.001, 5.706, 3.572], [3.181, 9.552, 1.945], [3.644, 4.308, 8.416], [10.623, 1.709, 3.111], [2.542, 0.673, 9.304], [5.351, 4.267, 2.251], [3.709, 6.54, 6.782]], "Si": [[9.729, 9.652, 9.881], [1.63, 4.7, 3.936], [6.808, 3.941, 5.304], [7.261, 3.754, 2.293], [6.729, 1.145, 9.196], [7.089, 5.151, 9.381], [9.271, 4.76, 7.555], [10.039, 4.34, 10.923], [1.384, 5.252, 7.084], [8.182, 1.652, 4.27], [4.766, 5.081, 7.043], [6.192, 9.242, 3.64], [10.136, 1.553, 9.681], [10.405, 7.28, 4.759], [7.216, 0.69, 6.931], [5.498, 5.55, 0.953], [10.636, 0.218, 4.305], [3.912, 2.958, 1.842], [2.025, 0.265, 5.906], [3.538, 7.897, 1.287], [10.134, 0.346, 7.222], [1.478, 1.543, 2.891], [10.3, 6.362, 9.239], [4.827, 5.474, 3.679], [10.983, 2.783, 5.717], [0.857, 7.247, 2.858], [3.45, 11.044, 0.874], [9.641, 4.447, 3.25], [0.598, 7.514, 10.975], [6.442, 0.745, 1.566], [1.553, 4.262, 10.232], [3.286, 3.114, 5.213], [1.748, 1.815, 10.797], [3.68, 10.601, 3.359], [1.235, 9.868, 1.879], [1.473, 10.281, 8.659], [4.502, 3.545, 9.908], [9.224, 8.243, 2.005], [8.131, 9.356, 4.861], [9.287, 1.988, 1.697], [1.253, 8.266, 6.191], [7.649, 6.648, 3.206], [5.308, 0.708, 5.623], [3.798, 1.495, 8.158]]}}, "structure_relaxed_by_dft": {"cubic_cell_side_angstrom": 11.045, "positions_angstrom": {"C": [[8.147, 9.682, 1.38], [1.795, 9.827, 6.927], [5.207, 1.971, 9.128], [3.588, 1.474, 6.244], [0.084, 8.311, 1.555], [10.714, 6.048, 7.408], [2.322, 4.498, 8.534], [7.813, 4.82, 3.762], [0.397, 5.657, 10.663], [5.829, 7.236, 3.053], [6.551, 5.262, 7.652], [8.986, 0.998, 0.108], [8.921, 5.047, 9.474], [6.992, 9.977, 2.064], [6.877, 2.043, 5.564], [4.578, 1.118, 1.78], [10.763, 7.231, 6.489], [5.292, 7.161, 1.564], [8.53, 10.521, 0.111], [7.501, 0.647, 10.897], [2.438, 9.368, 9.974], [10.686, 10.921, 8.981], [0.205, 2.879, 10.376], [7.568, 1.88, 2.558], [8.908, 7.929, 3.924], [10.29, 8.049, 9.83], [2.049, 0.06, 4.019], [5.769, 4.732, 10.442], [0.302, 0.978, 5.925], [9.111, 3.874, 1.448], [3.138, 10.604, 10.131], [1.559, 4.0, 5.684], [3.012, 3.278, 0.104], [2.603, 3.041, 3.314], [8.644, 10.633, 6.266], [1.642, 0.657, 1.2], [5.036, 10.376, 4.426], [2.593, 6.753, 2.412], [9.899, 3.124, 7.203], [9.948, 2.77, 4.104], [2.398, 8.184, 10.738], [0.879, 8.521, 4.316], [8.874, 11.042, 4.725], [2.489, 6.854, 6.705], [7.53, 4.83, 6.8], [9.571, 2.014, 7.918], [4.902, 4.384, 5.282], [0.874, 10.018, 3.733], [3.034, 5.85, 3.322], [0.006, 5.721, 3.574], [3.176, 9.548, 1.937], [3.656, 4.245, 8.393], [10.624, 1.729, 3.088], [2.509, 0.716, 9.286], [5.371, 4.222, 2.266], [3.691, 6.536, 6.848]], "Si": [[9.705, 9.675, 9.871], [1.638, 4.719, 3.933], [6.806, 3.943, 5.301], [7.258, 3.728, 2.315], [6.685, 1.033, 9.219], [7.095, 5.185, 9.398], [9.29, 4.777, 7.603], [10.048, 4.35, 10.946], [1.39, 5.251, 7.091], [8.188, 1.666, 4.288], [4.779, 5.082, 7.034], [6.179, 9.174, 3.67], [10.102, 1.576, 9.677], [10.414, 7.306, 4.742], [7.189, 0.67, 6.921], [5.474, 5.495, 0.941], [10.645, 0.227, 4.295], [3.91, 2.953, 1.858], [2.038, 0.28, 5.866], [3.581, 7.898, 1.265], [10.121, 0.354, 7.202], [1.479, 1.556, 2.887], [10.321, 6.385, 9.264], [4.84, 5.492, 3.662], [10.993, 2.792, 5.691], [0.896, 7.269, 2.858], [3.428, 11.043, 0.86], [9.635, 4.452, 3.251], [0.614, 7.537, 10.983], [6.444, 0.704, 1.608], [1.56, 4.258, 10.236], [3.285, 3.124, 5.208], [1.729, 1.82, 10.791], [3.728, 10.686, 3.3], [1.243, 9.866, 1.898], [1.426, 10.305, 8.634], [4.499, 3.496, 9.925], [9.221, 8.207, 2.013], [8.15, 9.366, 4.861], [9.276, 1.98, 1.709], [1.232, 8.289, 6.165], [7.682, 6.654, 3.186], [5.31, 0.665, 5.607], [3.776, 1.521, 8.118]]}}, "run_times": ["melt and quenches on learned NEPs in LAMMPS, and an anneal on PET-MAD-S 1.6, 6 runs (100 atoms): 4,918 to 5,260 s each on 4 vCPUs (AMD EPYC).", "r²SCAN+rVV10 relaxation in VASP, 6 runs (100 atoms): 427 to 551 s each on 16 vCPUs (AMD EPYC, Intel Xeon).", "r²SCAN response to a field in VASP (100 atoms): 1,356 s on 16 vCPUs (AMD EPYC).", "r²SCAN response to a field in VASP (again, by damped steps, as the Born charges had missed their sum rule) (100 atoms): 6,770 s on 16 vCPUs (AMD EPYC).", "r²SCAN+rVV10 force constants in VASP (100 atoms): 863 s on 16 vCPUs (Intel Xeon).", "r²SCAN+rVV10 elastic constants in VASP, 6 runs (100 atoms): 741 to 1,163 s each on 16 vCPUs (AMD EPYC).", "HSE06 levels in VASP, 4 runs (100 atoms): 94 to 1,006 s each on 16 vCPUs (AMD EPYC, Intel Xeon).", "r²SCAN optical spectrum in VASP, 4 runs (100 atoms): 303 to 758 s each on 16 vCPUs (AMD EPYC, Intel Xeon).", "r²SCAN response to a field in VASP, with no result, 3 runs: 47 to 124 s each on 16 vCPUs (AMD EPYC, Intel Xeon)."]}